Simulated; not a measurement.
{"series": "Loss of X from GeCl3X as a radical, in the gas", "what_changes": "the ligand X", "about": "These values are gathered from the members' own records, and the series may have further members that aren't given here. A pair of members is compared in the methods that have both. The methods disagree on it if two put it in opposite orders, each by more than any stated margin, and it's otherwise too close to tell if one is within that margin. Signs are counted likewise. A percentage is null where the mean size is within the margin. Agreement between methods doesn't show that they're right.", "quantities": [{"quantity": "the reaction's enthalpy at 298 K, in kJ/mol", "methods_and_checks": ["Single points, in Gaussian bases, on PBE0-D3(BJ) structures, with shared vibrational and spin–orbit terms. CCSD(T) is in a triple-zeta basis, with MP2's correction to quadruple zeta. A member may never have been made. The check that follows covers only the members that are marked as within it. On 36 measured main-group bond enthalpies (nearly all to H, halogens or alkyls, and none of them to Ga or In), ωB97M-V is off by a mean of 10 kJ/mol (3.1%), and passes the marks that were set beforehand."], "members": [{"member": "GeCpCl3 (X = Cp)", "ωB97M-V": 249.6, "PBE0-D3(BJ)": 244.0, "r²SCAN-D4": 227.7, "ωB97M(2)": 266.5, "CCSD(T)": 268.4}, {"member": "Ge(allyl)Cl3 (X = allyl, allyl)", "note": "The DFT code warned of allyl in CCSD(T) (reference not lowest), so that method's value is less sure.", "ωB97M-V": 258.5, "PBE0-D3(BJ)": 247.4, "r²SCAN-D4": 226.3, "ωB97M(2)": 272.8, "CCSD(T)": 272.1}, {"member": "GeMeCl3 (X = Me)", "note": "It's within the check.", "ωB97M-V": 328.4, "PBE0-D3(BJ)": 319.6, "r²SCAN-D4": 300.6, "ωB97M(2)": 339.4, "CCSD(T)": 336.8}, {"member": "GeEtCl3 (X = Et)", "note": "It's within the check.", "ωB97M-V": 316.4, "PBE0-D3(BJ)": 306.0, "r²SCAN-D4": 287.0, "ωB97M(2)": 329.3, "CCSD(T)": 328.8}, {"member": "Ge(nPr)Cl3 (X = nPr, propyl)", "note": "It's within the check.", "ωB97M-V": 318.9, "PBE0-D3(BJ)": 308.6, "r²SCAN-D4": 289.7, "ωB97M(2)": 332.2, "CCSD(T)": 332.0}, {"member": "Ge(iPr)Cl3 (X = iPr, isopropyl)", "note": "It's within the check.", "ωB97M-V": 307.6, "PBE0-D3(BJ)": 295.0, "r²SCAN-D4": 276.3, "ωB97M(2)": 322.2, "CCSD(T)": 323.2}, {"member": "Ge(nBu)Cl3 (X = nBu, butyl)", "note": "It's within the check.", "ωB97M-V": 319.4, "PBE0-D3(BJ)": 309.2, "r²SCAN-D4": 290.1, "ωB97M(2)": 332.9, "CCSD(T)": 332.8}, {"member": "Ge(iBu)Cl3 (X = iBu, isobutyl)", "note": "It's within the check.", "ωB97M-V": 321.2, "PBE0-D3(BJ)": 310.1, "r²SCAN-D4": 290.9, "ωB97M(2)": 333.5, "CCSD(T)": 333.0}, {"member": "Ge(tBu)Cl3 (X = tBu, tert-butyl)", "note": "It's within the check.", "ωB97M-V": 303.9, "PBE0-D3(BJ)": 287.7, "r²SCAN-D4": 269.7, "ωB97M(2)": 319.5, "CCSD(T)": 321.2}, {"member": "Ge(CH2tBu)Cl3 (X = CH2tBu, neopentyl)", "note": "It's within the check.", "ωB97M-V": 319.7, "PBE0-D3(BJ)": 308.2, "r²SCAN-D4": 288.2, "ωB97M(2)": 331.3, "CCSD(T)": 330.7}, {"member": "Ge(CH2SiMe3)Cl3 (X = CH2SiMe3, trimethylsilylmethyl)", "note": "It's within the check.", "ωB97M-V": 333.5, "PBE0-D3(BJ)": 324.6, "r²SCAN-D4": 304.0, "ωB97M(2)": 345.1, "CCSD(T)": 343.7}, {"member": "Ge(CH2Ph)Cl3 (X = CH2Ph, benzyl)", "note": "It's within the check.", "ωB97M-V": 275.2, "PBE0-D3(BJ)": 264.7, "r²SCAN-D4": 244.4, "ωB97M(2)": 289.5, "CCSD(T)": 288.2}, {"member": "Ge(CF3)Cl3 (X = CF3, trifluoromethyl)", "note": "It's within the check.", "ωB97M-V": 284.7, "PBE0-D3(BJ)": 264.4, "r²SCAN-D4": 256.3, "ωB97M(2)": 291.5, "CCSD(T)": 291.5}, {"member": "Ge(vinyl)Cl3 (X = vinyl, vinyl)", "ωB97M-V": 351.7, "PBE0-D3(BJ)": 341.5, "r²SCAN-D4": 322.6, "ωB97M(2)": 364.7, "CCSD(T)": 362.9}, {"member": "GePhCl3 (X = Ph)", "ωB97M-V": 363.2, "PBE0-D3(BJ)": 351.3, "r²SCAN-D4": 330.8, "ωB97M(2)": 377.2, "CCSD(T)": 374.8}, {"member": "Ge(SiH3)Cl3 (X = SiH3, silyl)", "note": "It's within the check.", "ωB97M-V": 294.1, "PBE0-D3(BJ)": 285.3, "r²SCAN-D4": 271.2, "ωB97M(2)": 301.6, "CCSD(T)": 301.1}, {"member": "Ge(SiMe3)Cl3 (X = SiMe3, trimethylsilyl)", "note": "It's within the check.", "ωB97M-V": 332.4, "PBE0-D3(BJ)": 319.7, "r²SCAN-D4": 306.2, "ωB97M(2)": 337.4, "CCSD(T)": 336.9}, {"member": "Ge(SiCl3)Cl3 (X = SiCl3, trichlorosilyl)", "note": "It's within the check.", "ωB97M-V": 282.5, "PBE0-D3(BJ)": 272.4, "r²SCAN-D4": 257.4, "ωB97M(2)": 292.5, "CCSD(T)": 293.3}, {"member": "Ge(GeH3)Cl3 (X = GeH3, germyl)", "note": "It's within the check.", "ωB97M-V": 272.3, "PBE0-D3(BJ)": 273.0, "r²SCAN-D4": 260.7, "ωB97M(2)": 286.9, "CCSD(T)": 288.9}, {"member": "GeFCl3 (X = F)", "note": "It's within the check.", "ωB97M-V": 493.7, "PBE0-D3(BJ)": 478.9, "r²SCAN-D4": 487.0, "ωB97M(2)": 503.2, "CCSD(T)": 503.8}, {"member": "GeCl4 (X = Cl)", "note": "It's within the check.", "ωB97M-V": 367.5, "PBE0-D3(BJ)": 362.4, "r²SCAN-D4": 359.3, "ωB97M(2)": 374.8, "CCSD(T)": 371.3}, {"member": "GeCl3Br (X = Br)", "note": "It's within the check.", "ωB97M-V": 298.5, "PBE0-D3(BJ)": 304.3, "r²SCAN-D4": 300.9, "ωB97M(2)": 315.9, "CCSD(T)": 315.4}, {"member": "GeCl3I (X = I)", "note": "It's within the check.", "ωB97M-V": 230.7, "PBE0-D3(BJ)": 240.6, "r²SCAN-D4": 232.0, "ωB97M(2)": 250.8, "CCSD(T)": 250.4}, {"member": "GeCl3(NCO) (X = NCO, isocyanato)", "ωB97M-V": 374.0, "PBE0-D3(BJ)": 369.9, "r²SCAN-D4": 357.8, "ωB97M(2)": 390.8, "CCSD(T)": 387.6}, {"member": "GeCl3(NH2) (X = NH2, amido)", "ωB97M-V": 347.5, "PBE0-D3(BJ)": 336.6, "r²SCAN-D4": 324.1, "ωB97M(2)": 360.3, "CCSD(T)": 357.2}, {"member": "GeCl3(NHMe) (X = NHMe, methylamido)", "ωB97M-V": 321.0, "PBE0-D3(BJ)": 308.6, "r²SCAN-D4": 294.3, "ωB97M(2)": 336.3, "CCSD(T)": 336.0}, {"member": "GeCl3(NHEt) (X = NHEt, ethylamido)", "ωB97M-V": 322.1, "PBE0-D3(BJ)": 310.0, "r²SCAN-D4": 295.7, "ωB97M(2)": 338.1, "CCSD(T)": 338.4}, {"member": "GeCl3(NHiPr) (X = NHiPr, isopropylamido)", "ωB97M-V": 327.1, "PBE0-D3(BJ)": 315.1, "r²SCAN-D4": 299.9, "ωB97M(2)": 342.5, "CCSD(T)": 342.3}, {"member": "GeCl3(NHtBu) (X = NHtBu, tert-butylamido)", "ωB97M-V": 328.3, "PBE0-D3(BJ)": 315.0, "r²SCAN-D4": 299.5, "ωB97M(2)": 342.6, "CCSD(T)": 341.9}, {"member": "GeCl3(NMe2) (X = NMe2, dimethylamido)", "ωB97M-V": 297.7, "PBE0-D3(BJ)": 284.5, "r²SCAN-D4": 268.7, "ωB97M(2)": 314.9, "CCSD(T)": 316.3}, {"member": "GeCl3(NEtMe) (X = NEtMe, ethylmethylamido)", "ωB97M-V": 296.1, "PBE0-D3(BJ)": 283.1, "r²SCAN-D4": 266.4, "ωB97M(2)": 312.9, "CCSD(T)": 314.9}, {"member": "GeCl3(NEt2) (X = NEt2, diethylamido)", "ωB97M-V": 293.4, "PBE0-D3(BJ)": 280.5, "r²SCAN-D4": 263.4, "ωB97M(2)": 310.5, "CCSD(T)": 313.1}, {"member": "GeCl3(NiPr2) (X = NiPr2, diisopropylamido)", "ωB97M-V": 293.4, "PBE0-D3(BJ)": 279.1, "r²SCAN-D4": 259.5, "ωB97M(2)": 307.7, "CCSD(T)": 308.6}, {"member": "GeCl3(NC4H8) (X = NC4H8, pyrrolidino)", "ωB97M-V": 293.3, "PBE0-D3(BJ)": 279.0, "r²SCAN-D4": 262.8, "ωB97M(2)": 311.3, "CCSD(T)": 312.6}, {"member": "GeCl3(NSi2H6) (X = NSi2H6, disilylamido)", "ωB97M-V": 372.0, "PBE0-D3(BJ)": 358.9, "r²SCAN-D4": 340.0, "ωB97M(2)": 389.7, "CCSD(T)": 391.0}, {"member": "GeCl3(hmds) (X = hmds, bis(trimethylsilyl)amido)", "ωB97M-V": 368.2, "PBE0-D3(BJ)": 354.2, "r²SCAN-D4": 332.5, "ωB97M(2)": 382.7, "CCSD(T)": 383.9}, {"member": "GeCl3(OH) (X = OH, hydroxo)", "ωB97M-V": 402.5, "PBE0-D3(BJ)": 389.9, "r²SCAN-D4": 388.0, "ωB97M(2)": 416.6, "CCSD(T)": 415.7}, {"member": "GeCl3(OMe) (X = OMe, methoxo)", "ωB97M-V": 347.6, "PBE0-D3(BJ)": 331.2, "r²SCAN-D4": 325.6, "ωB97M(2)": 366.2, "CCSD(T)": 370.3}, {"member": "GeCl3(OEt) (X = OEt, ethoxo)", "ωB97M-V": 349.6, "PBE0-D3(BJ)": 333.0, "r²SCAN-D4": 327.4, "ωB97M(2)": 369.4, "CCSD(T)": 374.1}, {"member": "GeCl3(OiPr) (X = OiPr, isopropoxo)", "ωB97M-V": 358.8, "PBE0-D3(BJ)": 342.0, "r²SCAN-D4": 335.7, "ωB97M(2)": 377.0, "CCSD(T)": 380.6}, {"member": "GeCl3(OtBu) (X = OtBu, tert-butoxo)", "ωB97M-V": 356.4, "PBE0-D3(BJ)": 339.2, "r²SCAN-D4": 332.0, "ωB97M(2)": 373.4, "CCSD(T)": 376.9}, {"member": "GeCl3(OCH2CF3) (X = OCH2CF3, 2,2,2-trifluoroethoxo)", "ωB97M-V": 349.9, "PBE0-D3(BJ)": 331.6, "r²SCAN-D4": 326.1, "ωB97M(2)": 367.2, "CCSD(T)": 371.3}, {"member": "GeCl3(OPh) (X = OPh, phenoxo)", "ωB97M-V": 276.6, "PBE0-D3(BJ)": 263.2, "r²SCAN-D4": 253.1, "ωB97M(2)": 293.4, "CCSD(T)": 293.1}, {"member": "GeCl3(OSiH3) (X = OSiH3, siloxo)", "ωB97M-V": 415.5, "PBE0-D3(BJ)": 400.4, "r²SCAN-D4": 392.6, "ωB97M(2)": 433.2, "CCSD(T)": 437.0}, {"member": "GeCl3(OSiMe3) (X = OSiMe3, trimethylsiloxo)", "ωB97M-V": 426.2, "PBE0-D3(BJ)": 410.9, "r²SCAN-D4": 401.3, "ωB97M(2)": 442.8, "CCSD(T)": 446.8}, {"member": "GeCl3(SH) (X = SH, sulfanyl)", "ωB97M-V": 302.3, "PBE0-D3(BJ)": 299.3, "r²SCAN-D4": 290.3, "ωB97M(2)": 312.4, "CCSD(T)": 309.1}, {"member": "GeCl3(SMe) (X = SMe, methanethiolato)", "ωB97M-V": 292.4, "PBE0-D3(BJ)": 288.2, "r²SCAN-D4": 278.7, "ωB97M(2)": 304.2, "CCSD(T)": 302.8}, {"member": "GeCl3(StBu) (X = StBu, tert-butanethiolato)", "ωB97M-V": 296.9, "PBE0-D3(BJ)": 292.7, "r²SCAN-D4": 282.5, "ωB97M(2)": 307.9, "CCSD(T)": 306.8}, {"member": "GeCl3(O2CH) (X = O2CH, formato)", "note": "CCSD(T) is unsure for O2CH, whose T1 diagnostic is 0.050. The DFT code warned of O2CH in CCSD(T) (other roots, reference not lowest), so that method's value is less sure.", "ωB97M-V": 370.7, "PBE0-D3(BJ)": 342.0, "r²SCAN-D4": 320.9, "ωB97M(2)": 381.1, "CCSD(T)": 385.3}, {"member": "GeCl3(OAc) (X = OAc, acetato)", "note": "The DFT code warned of OAc in CCSD(T) (other roots, reference not lowest), so that method's value is less sure.", "ωB97M-V": 369.7, "PBE0-D3(BJ)": 341.6, "r²SCAN-D4": 323.0, "ωB97M(2)": 378.0, "CCSD(T)": 380.4}, {"member": "GeCl3(acac) (X = acac, acetylacetonato)", "ωB97M-V": 287.1, "PBE0-D3(BJ)": 277.8, "r²SCAN-D4": 276.3, "ωB97M(2)": 301.3, "CCSD(T)": 294.6}, {"member": "GeCl3(hfac) (X = hfac, hexafluoroacetylacetonato)", "ωB97M-V": 286.1, "PBE0-D3(BJ)": 272.4, "r²SCAN-D4": 265.5, "ωB97M(2)": 300.1, "CCSD(T)": 299.7}, {"member": "GeCl3(Me-amd) (X = Me-amd, N,N'-dimethylacetamidinato)", "note": "The DFT code warned of Me-amd in CCSD(T) (reference not lowest), so that method's value is less sure.", "ωB97M-V": 318.0, "PBE0-D3(BJ)": 310.2, "r²SCAN-D4": 293.9, "ωB97M(2)": 336.2, "CCSD(T)": 331.9}, {"member": "GeCl3(iPr-amd) (X = iPr-amd, N,N'-diisopropylacetamidinato)", "ωB97M-V": 319.6, "PBE0-D3(BJ)": 310.2, "r²SCAN-D4": 291.6, "ωB97M(2)": 335.5, "CCSD(T)": 332.2}, {"member": "GeCl3(dmae) (X = dmae, 2-dimethylaminoethoxo)", "ωB97M-V": 366.3, "PBE0-D3(BJ)": 338.7, "r²SCAN-D4": 320.5, "ωB97M(2)": 384.2, "CCSD(T)": 390.9}, {"member": "GeCl3(dmp) (X = dmp, 3-dimethylaminopropyl)", "ωB97M-V": 332.5, "PBE0-D3(BJ)": 319.3, "r²SCAN-D4": 299.5, "ωB97M(2)": 344.6, "CCSD(T)": 343.6}], "agreement": {"margin": 4.0, "all methods": {"on_each_member's_sign": {"agree": 56, "disagree": 0}, "on_each_pair's_order": {"agree": 1289, "disagree": 80, "too_close_to_tell": 171}}, "PBE0-D3(BJ) against ωB97M-V": {"on_each_member's_sign": {"agree": 56, "disagree": 0}, "on_each_pair's_order": {"agree": 1396, "disagree": 8, "too_close_to_tell": 136}, "mean_difference": -11.7, "mean_absolute_difference_as_percent_of_the_mean_size": 3.8, "mean_absolute_difference_in_changes_between_members_as_percent_of_their_mean_size": 13.7}, "r²SCAN-D4 against ωB97M-V": {"on_each_member's_sign": {"agree": 56, "disagree": 0}, "on_each_pair's_order": {"agree": 1339, "disagree": 45, "too_close_to_tell": 156}, "mean_difference": -25.2, "mean_absolute_difference_as_percent_of_the_mean_size": 7.8, "mean_absolute_difference_in_changes_between_members_as_percent_of_their_mean_size": 21.4}, "ωB97M(2) against ωB97M-V": {"on_each_member's_sign": {"agree": 56, "disagree": 0}, "on_each_pair's_order": {"agree": 1400, "disagree": 2, "too_close_to_tell": 138}, "mean_difference": 14.2, "mean_absolute_difference_as_percent_of_the_mean_size": 4.3, "mean_absolute_difference_in_changes_between_members_as_percent_of_their_mean_size": 7.8}, "CCSD(T) against ωB97M-V": {"on_each_member's_sign": {"agree": 56, "disagree": 0}, "on_each_pair's_order": {"agree": 1387, "disagree": 9, "too_close_to_tell": 144}, "mean_difference": 14.4, "mean_absolute_difference_as_percent_of_the_mean_size": 4.4, "mean_absolute_difference_in_changes_between_members_as_percent_of_their_mean_size": 11.3}}}, {"quantity": "the length of the bond that breaks, in Å", "methods_and_checks": ["Relaxed in PBE0-D3(BJ), in the DFT code. On 33 measured gas-phase bond lengths, PBE0-D3(BJ) is off by a mean of 0.009 Å (0.5%), and passes the marks that were set beforehand."], "members": [{"member": "GeMeCl3 (X = Me)", "PBE0-D3(BJ)": 1.919}, {"member": "GeEtCl3 (X = Et)", "PBE0-D3(BJ)": 1.931}, {"member": "Ge(nPr)Cl3 (X = nPr, propyl)", "PBE0-D3(BJ)": 1.929}, {"member": "Ge(iPr)Cl3 (X = iPr, isopropyl)", "PBE0-D3(BJ)": 1.946}, {"member": "Ge(nBu)Cl3 (X = nBu, butyl)", "PBE0-D3(BJ)": 1.929}, {"member": "Ge(iBu)Cl3 (X = iBu, isobutyl)", "PBE0-D3(BJ)": 1.935}, {"member": "Ge(tBu)Cl3 (X = tBu, tert-butyl)", "PBE0-D3(BJ)": 1.963}, {"member": "Ge(CH2tBu)Cl3 (X = CH2tBu, neopentyl)", "PBE0-D3(BJ)": 1.939}, {"member": "Ge(CH2SiMe3)Cl3 (X = CH2SiMe3, trimethylsilylmethyl)", "PBE0-D3(BJ)": 1.913}, {"member": "Ge(CH2Ph)Cl3 (X = CH2Ph, benzyl)", "PBE0-D3(BJ)": 1.944}, {"member": "Ge(CF3)Cl3 (X = CF3, trifluoromethyl)", "PBE0-D3(BJ)": 2.008}, {"member": "Ge(vinyl)Cl3 (X = vinyl, vinyl)", "PBE0-D3(BJ)": 1.911}, {"member": "GePhCl3 (X = Ph)", "PBE0-D3(BJ)": 1.915}, {"member": "Ge(SiH3)Cl3 (X = SiH3, silyl)", "PBE0-D3(BJ)": 2.377}, {"member": "Ge(SiMe3)Cl3 (X = SiMe3, trimethylsilyl)", "PBE0-D3(BJ)": 2.392}, {"member": "Ge(SiCl3)Cl3 (X = SiCl3, trichlorosilyl)", "PBE0-D3(BJ)": 2.379}, {"member": "Ge(GeH3)Cl3 (X = GeH3, germyl)", "PBE0-D3(BJ)": 2.415}, {"member": "GeFCl3 (X = F)", "PBE0-D3(BJ)": 1.706}, {"member": "GeCl4 (X = Cl)", "PBE0-D3(BJ)": 2.113}, {"member": "GeCl3Br (X = Br)", "PBE0-D3(BJ)": 2.264}, {"member": "GeCl3I (X = I)", "PBE0-D3(BJ)": 2.476}, {"member": "GeCl3(NCO) (X = NCO, isocyanato)", "PBE0-D3(BJ)": 1.797}, {"member": "GeCl3(NH2) (X = NH2, amido)", "PBE0-D3(BJ)": 1.799}, {"member": "GeCl3(NHMe) (X = NHMe, methylamido)", "PBE0-D3(BJ)": 1.794}, {"member": "GeCl3(NHEt) (X = NHEt, ethylamido)", "PBE0-D3(BJ)": 1.793}, {"member": "GeCl3(NHiPr) (X = NHiPr, isopropylamido)", "PBE0-D3(BJ)": 1.787}, {"member": "GeCl3(NHtBu) (X = NHtBu, tert-butylamido)", "PBE0-D3(BJ)": 1.79}, {"member": "GeCl3(NMe2) (X = NMe2, dimethylamido)", "PBE0-D3(BJ)": 1.799}, {"member": "GeCl3(NEtMe) (X = NEtMe, ethylmethylamido)", "PBE0-D3(BJ)": 1.795}, {"member": "GeCl3(NEt2) (X = NEt2, diethylamido)", "PBE0-D3(BJ)": 1.794}, {"member": "GeCl3(NiPr2) (X = NiPr2, diisopropylamido)", "PBE0-D3(BJ)": 1.789}, {"member": "GeCl3(NC4H8) (X = NC4H8, pyrrolidino)", "PBE0-D3(BJ)": 1.794}, {"member": "GeCl3(NSi2H6) (X = NSi2H6, disilylamido)", "PBE0-D3(BJ)": 1.796}, {"member": "GeCl3(hmds) (X = hmds, bis(trimethylsilyl)amido)", "PBE0-D3(BJ)": 1.794}, {"member": "GeCl3(OH) (X = OH, hydroxo)", "PBE0-D3(BJ)": 1.742}, {"member": "GeCl3(OMe) (X = OMe, methoxo)", "PBE0-D3(BJ)": 1.738}, {"member": "GeCl3(OEt) (X = OEt, ethoxo)", "PBE0-D3(BJ)": 1.736}, {"member": "GeCl3(OiPr) (X = OiPr, isopropoxo)", "PBE0-D3(BJ)": 1.731}, {"member": "GeCl3(OtBu) (X = OtBu, tert-butoxo)", "PBE0-D3(BJ)": 1.729}, {"member": "GeCl3(OCH2CF3) (X = OCH2CF3, 2,2,2-trifluoroethoxo)", "PBE0-D3(BJ)": 1.751}, {"member": "GeCl3(OPh) (X = OPh, phenoxo)", "PBE0-D3(BJ)": 1.751}, {"member": "GeCl3(OSiH3) (X = OSiH3, siloxo)", "PBE0-D3(BJ)": 1.728}, {"member": "GeCl3(OSiMe3) (X = OSiMe3, trimethylsiloxo)", "PBE0-D3(BJ)": 1.716}, {"member": "GeCl3(SH) (X = SH, sulfanyl)", "PBE0-D3(BJ)": 2.184}, {"member": "GeCl3(SMe) (X = SMe, methanethiolato)", "PBE0-D3(BJ)": 2.174}, {"member": "GeCl3(StBu) (X = StBu, tert-butanethiolato)", "PBE0-D3(BJ)": 2.174}]}]}